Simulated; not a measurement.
{"formula": "Ta2VMn", "space_group": "P4/mmm", "property": "relaxed structure and formation energy", "method": {"name": "r²SCAN", "program": "our DFT code", "known_error": "On magnetic metals in our tests, it missed measured formation enthalpies by 0.08 eV per atom and volumes by 2% on average. Its competing phases and elements may have used any of our builds. Put on one zero, their energies agreed within 0.13 meV per atom in nine of ten, but about one magnetic run in fifty ended in another state."}, "notes": ["A learned potential took the relaxation's first steps, and DFT finished it. No distortion of lower symmetry was looked for, except any that an order of spins or orbitals brings, so the crystal may be unstable against one.", "The values with spin–orbit coupling rest on a further run, with no atom moved and the spins started along c. All the others leave it out. In our tests on six compounds, our DFT code and VASP differed by 0.01 eV per atom on average in the coupling's effect on the formation energy.", "The hull is built from a list of measured and predicted phases of these elements, in the same method. Most of those were relaxed by a learned potential and then loosely by DFT, which in a few left the potential's cell as it was.", "In our tests the cohesive energies of 22 transition metals missed by 0.4 eV per atom on average, and a compound carries its elements' errors in proportion.", "The states at the Fermi level are averaged over about 0.1 eV.", "The formation energy is relative to bcc Ta, bcc V and antiferromagnetic δ-Mn (lower in r²SCAN than its usual form).", "r²SCAN can give a metal moments that are too large, or that the real one lacks, and can choose the wrong order."], "caution": "Some of these results are doubtful; see the notes after them.", "structure": {"cell": {"a": 4.378, "c": 3.113}, "sites": [["Ta", "2e", 0, 0.5, 0.5], ["V", "1a", 0, 0, 0], ["Mn", "1c", 0.5, 0.5, 0]], "relaxed_in": "r²SCAN", "before_relaxation": {"source": "a calculated one from the Alexandria database", "space_group": "P4/mmm", "cell": {"a": 4.4, "c": 3.11}, "sites": [["Ta", "2e", 0, 0.5, 0.5], ["V", "1a", 0, 0, 0], ["Mn", "1c", 0.5, 0.5, 0]]}}, "values": {"formation_energy_eV_per_atom": -0.035, "energy_above_hull_meV_per_atom": 106, "cohesive_energy_eV_per_atom": 5.99, "band_gap_eV": 0.0, "states_at_fermi_level_per_eV_per_atom": 0.99, "unenhanced_sommerfeld_coefficient_mJ_per_K2_per_mol_of_atoms": 2.33, "density_g_per_cm3": 13.02, "volume_Å3_per_atom": 14.92, "magnetic_order": "antiferromagnetic", "kind_of_order_is_decided_in_this_method": true, "net_moment_μB_per_formula_unit": 0.0, "formation_energy_with_spin_orbit_eV_per_atom": -0.048, "band_gap_with_spin_orbit_eV": 0.0, "states_at_fermi_level_with_spin_orbit_per_eV_per_atom": 0.94, "dimensions_of_bonding": 3, "is_polar": false, "nearest_neighbours_Å": {"Ta–Mn": 2.69, "Ta–V": 2.69}, "neighbours": {"Ta": "4 V at 2.69 Å, 4 Mn at 2.69 Å and 6 Ta (4 at 3.10 and 2 at 3.11 Å)", "V": "8 Ta at 2.69 Å, 4 Mn at 3.10 Å and 2 V at 3.11 Å", "Mn": "8 Ta at 2.69 Å, 4 V at 3.10 Å and 2 Mn at 3.11 Å"}, "lowest_mixture_of_other_formulas": [{"formula": "Ta2V3Mn", "space_group": "R-3m", "share_of_atoms": 0.5, "formation_energy_eV_per_atom": -0.191, "structure_is_from": "the Materials Project"}, {"formula": "TaMn", "space_group": "Pm-3m", "share_of_atoms": 0.333, "formation_energy_eV_per_atom": -0.131, "structure_is_by_analogy": true}, {"formula": "Ta", "space_group": "P-42_1m", "share_of_atoms": 0.167, "formation_energy_eV_per_atom": -0.01, "lies_below_the_elements_reference": true, "structure_is_from": "the Materials Project"}], "energy_above_that_mixture_meV_per_atom": 106}, "notes_on_the_results": {"notes": ["Another structure of this formula, one built by analogy with a form of Ta₂VRe, in space group Fm-3m, lies 2 meV per atom above the crystal, which counts as a tie, and has nearly the same volume."]}, "run_times": {"relaxation_and_ground_state": ["The learned potential PET-OMat, first guess at the structure, which DFT may not use (4 atoms): 12 s on 4 vCPUs (Intel Xeon).", "Our DFT code, r²SCAN single point, 17 runs: from 5 s (4 atoms, 504 k-points, light settings) to 64 s (8 atoms, 720 k-points, spin-polarised) on 4 vCPUs (Intel Xeon), summing to 7.1 min.", "Our DFT code, r²SCAN single point (16 atoms, 128 k-points, spin-polarised, light settings): 28 s on 16 vCPUs (Intel Xeon).", "Our DFT code, r²SCAN relaxation, 3 runs (4 atoms): from 14 s (576 k-points, 4 steps) to 35 s (512 k-points, spin-polarised, 7 steps) on 4 vCPUs (Intel Xeon), summing to 71 s.", "Our DFT code, r²SCAN relaxation, 5 runs: from 12 s (8 atoms, 256 k-points, spin-polarised, 6 steps) to 21 s (4 atoms, 3,564 k-points, spin-polarised, 4 steps) on 16 vCPUs (Intel Xeon), summing to 84 s.", "Our DFT code, r²SCAN single point (8 atoms, 256 k-points, spin-polarised, light settings): 3.2 min on 4 vCPUs (Intel Xeon).", "Our DFT code, r²SCAN single point with band energies (8 atoms, 720 k-points, bands at 186 k-points, spin-polarised): 29 s on 16 vCPUs (Intel Xeon).", "Our DFT code, r²SCAN single point with density of states (8 atoms, 245 k-points, 1,960-point k-mesh for the density of states, spin-polarised): 7 s on 16 vCPUs (Intel Xeon).", "Our DFT code, r²SCAN+SOC single point with density of states (8 atoms, 245 k-points, 1,960-point k-mesh for the density of states): 70 s on 16 vCPUs (Intel Xeon).", "Together these used 1.8 vCPU-hours."]}}